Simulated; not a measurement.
{"formula": "Pr3TiSb5", "space_group": "P6_3/mcm", "property": "Bader charges", "method": {"name": "r²SCAN+rVV10, with Bader's analysis of the density", "program": "our DFT code", "known_error": "In our tests on ten compounds of lanthanides with 4f in the core, our DFT code's charge on the lanthanide was 0.03 to 0.08 e higher than VASP's, and no other element's differed by more."}, "notes": ["Sites are numbered by element in the order of the structure's list, and are given only where an element's atoms differ by 0.05 e or more.", "A Bader charge is not an oxidation state: in a salt it's usually smaller, and in an alloy it also counts how the atoms share the space.", "Our own script averages the atoms' charges, and gives any maximum of the density on a bond between two like atoms of a non-metal or metalloid to those atoms.", "Electrons between the atoms, as in an electride, count as an atom's unless the density has a maximum there.", "The values leave out spin–orbit coupling.", "The remaining notes are on the crystal's structure and ground state.", "Pr is calculated as trivalent, with its 4f electrons held in the core, so their moment and levels are left out. Its PAW file is pslibrary's, regenerated with an added f projector that was set by agreement with VASP.", "The ground state's values with spin–orbit coupling are our DFT code's without it, plus the changes that VASP finds in r²SCAN, since our DFT code can't add it with our PAW files that hold 4f electrons in the core."], "structure": {"cell": {"a": 9.49, "c": 6.231}, "sites": [["Pr", "6g", 0.3817, 0, 0.25], ["Ti", "2b", 0, 0, 0], ["Sb", "4d", "1/3", "2/3", 0], ["Sb", "6g", 0.7488, 0, 0.25]], "relaxed_in": "r²SCAN+rVV10", "starting_structure": "a measured one from the Crystallography Open Database"}, "values": {"mean_charges_e": {"Pr": 1.49, "Ti": 1.24, "Sb": -1.14}, "charges_of_unlike_sites_e": {"Sb1": -0.98, "Sb2": -1.25}, "mean_basin_volumes_Å3": {"Pr": 21.6, "Ti": 12.1, "Sb": 33.2}}, "ground_state": {"method": "r²SCAN+rVV10", "program": "our DFT code", "energy_above_hull_meV_per_atom": 25, "magnetic_order_without_4f_moments": "none"}, "run_times": {"this_property": ["Our DFT code, r²SCAN+rVV10 single point with Bader charges (18 atoms, 216 k-points): 25 s on 16 vCPUs (AMD EPYC)."]}}